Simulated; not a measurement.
{"material": "amorphous SiO₂/largely crystalline HfO₂ with an oxide layer of 75% Sc and 25% V", "family": "dipole layers between amorphous silica and largely crystalline hafnia", "design": {"dopant": "V", "codopant": "Sc", "share": 75}, "added_cations_1e14_per_cm2": {"Sc": 5.44, "V": 1.81}, "method": "Learned potentials made this structure. NEP89 quenched the two films, and PET-MAD relaxed them, and then, with every mass set to 25 u, melted the middle of the stack at 5000 K, held it at 3200 K for 4.5 ps, cooled it to 1400 K in 9 ps and then to 100 K, and relaxed it. r²SCAN at 500 eV (PAW, Γ point, dipole correction) then relaxed it for up to 12 steps, towards 0.12 eV/Å. Atoms tagged 0 stayed where the potentials put them, and those tagged 2 moved as one body. The undoped stacks' and crystalline oxides' values were calculated beforehand in the DFT code, with the same PAW files. A threshold shift is the vacuum step of a blank, which is the same stack with a layer of HfO₂, less this stack's.", "check_against_measurements": "This method missed its check: for six elements, differences between mean shifts were 0.32 V off, where 0.25 was allowed and predicting no change gives 0.44. That supports a large change's direction, and not its size. The other quantities are unchecked. Measured with Sc alone, in other stacks: −0.05 V for a whole film of its oxide, with fixed charge taken out (Adachi et al., ECS Transactions 11(4), 157, 2007). No measured shift was compared for V.", "limits": "There is no silicon channel, gate metal or fixed charge, and the layer was put at the interface by hand. The potentials have no explicit long-range electrostatics. PET-MAD's energies favour large dipoles more than r²SCAN's do, so it probably exaggerates differences between layers. The slab's free faces can set its gap. The melt's height is fixed by an assumed volume for each oxide, which the added thickness mostly repeats.", "note": "This is one small glass. Its step scatters from glass to glass by 0.6 to 1.2 V, depending on the layer, so only the mean of many is a prediction. A state's shares are as the DFT code divides it among the atoms, and another division would give other shares.", "zero_of_the_shifts": "The blank only adds HfO₂ to HfO₂, which should shift nothing, yet its vacuum step lies 0.26 ± 0.05 V from that of the stack with no layer, for an unknown cause. So the zero of these shifts is unsure by about that much, and those from the blank were mostly more negative than the measured ones. This layer's mean shift is negative from the blank and positive from the stack with no layer, so the calculation doesn't show which way it moves a threshold.", "threshold_shift_of_all_cells_V": {"mean": -0.195, "standard_error": 0.083, "cells": 126, "mean_from_the_stack_with_no_layer": 0.074}, "r2SCAN": {"vacuum_step_hafnia_less_silica_eV": -3.705, "slab_gap_eV": 1.231, "highest_filled_state_shares": {"Si": 0.02, "O": 0.95, "Hf": 0.0, "V": 0.0, "Sc": 0.02}, "lowest_empty_state_shares": {"Si": 0.0, "O": 0.26, "Hf": 0.03, "V": 0.7, "Sc": 0.01}, "threshold_shift_V": 2.853, "largest_force_left_eV_per_angstrom": 0.162, "dopants": {"Sc": {"effective_coordination_number": 3.95, "oxygen_bond_angstrom": 2.002, "share_of_its_oxygens_on_Si": 0.7, "share_of_its_oxygens_on_Hf": 0.2}, "V": {"effective_coordination_number": 3.37, "oxygen_bond_angstrom": 1.69, "share_of_its_oxygens_on_Si": 0.25, "share_of_its_oxygens_on_Hf": 0.5}}, "Si_O_Si_bridges": 39, "oxygens_on_one_Si": 18, "O_O_bonds": 0}, "structure_from_the_learned_potentials": {"cell_angstrom": [10.5, 10.5, 29.0], "elements": "Si O Si O O O O O O Si O O O O Si Si O Si O Si O O O O Si O Si Si O O Si O O Si Si Si O O O Si O Si O O O Si Si Si Si O O O O O O O O O O O Si Si O O Si O O Si O O O O O O O Hf Hf O O Hf O O O Hf O O Hf O Hf O O Hf O Hf O O Hf Hf O O Hf O O Hf O O O O Hf Hf Hf O O O O O Hf O Hf O O O O O O O O Hf Hf O O O Hf Hf Hf O O O O O O Hf Hf O V O O Sc O O O Sc V Sc O Sc O O O O O Sc Sc O O O", "tags": "0001010000110101000111100111100111110110010100100001100100011101111000111121211111212121212121111122121121212222111221222221121112212212122212221111111111111111111111", "positions_angstrom": [[9.522, 5.212, 6.41], [1.116, 10.161, 7.621], [8.882, 2.516, 6.403], [1.435, 1.783, 12.102], [2.77, 6.05, 5.578], [8.353, 2.895, 12.381], [8.828, 3.955, 5.626], [6.67, 3.954, 8.976], [2.35, 8.626, 5.696], [1.227, 9.735, 6.031], [2.247, 4.726, 13.462], [8.227, 5.52, 12.564], [7.623, 1.512, 6.136], [4.282, 8.147, 10.178], [9.323, 7.994, 6.35], [3.464, 4.457, 9.14], [2.025, 3.406, 5.315], [4.542, 7.228, 8.861], [2.175, 1.933, 7.366], [2.216, 0.564, 11.424], [8.542, 1.23, 10.378], [0.15, 1.318, 9.03], [0.027, 4.374, 12.204], [5.944, 7.46, 8.042], [6.15, 8.318, 6.662], [3.704, 0.525, 12.09], [10.166, 9.398, 16.42], [9.738, 7.919, 9.476], [2.554, 0.67, 9.816], [8.635, 5.38, 7.778], [1.447, 2.0, 5.909], [3.618, 6.324, 12.047], [6.253, 2.107, 10.938], [4.113, 10.163, 13.376], [8.933, 4.307, 11.822], [10.134, 6.454, 16.43], [1.71, 0.561, 5.188], [4.274, 3.102, 9.494], [7.126, 8.115, 14.69], [3.375, 7.465, 6.146], [9.518, 6.581, 5.568], [7.656, 1.608, 11.653], [7.717, 8.217, 6.242], [4.488, 5.702, 9.357], [3.365, 7.484, 7.771], [2.111, 4.739, 6.291], [0.523, 8.364, 11.987], [8.258, 4.146, 8.753], [6.875, 0.624, 7.302], [3.033, 4.495, 7.587], [9.944, 7.774, 7.856], [7.662, 0.41, 12.699], [2.893, 10.314, 14.507], [5.924, 9.937, 6.755], [8.842, 2.826, 8.001], [9.836, 9.504, 9.783], [4.935, 7.755, 5.691], [0.576, 4.932, 6.79], [10.242, 9.147, 5.662], [0.497, 7.407, 10.546], [9.292, 0.418, 9.243], [5.814, 2.643, 9.462], [5.98, 1.523, 8.295], [8.42, 7.28, 10.072], [4.547, 7.621, 11.711], [8.935, 4.333, 10.195], [10.182, 7.93, 15.767], [1.67, 0.915, 8.518], [10.326, 1.927, 6.031], [8.086, 10.448, 8.148], [2.173, 4.583, 10.066], [1.443, 9.665, 11.73], [6.574, 1.261, 18.191], [6.787, 6.645, 18.048], [1.376, 4.719, 23.808], [1.428, 10.494, 18.554], [8.381, 6.164, 22.278], [1.151, 10.09, 16.406], [8.376, 8.997, 19.884], [10.11, 7.87, 19.757], [8.671, 5.754, 16.289], [1.274, 1.229, 20.152], [6.624, 2.328, 21.802], [10.128, 2.64, 19.752], [1.369, 2.276, 23.745], [6.086, 7.479, 11.964], [3.124, 3.571, 23.384], [1.347, 6.441, 20.072], [6.626, 3.578, 23.388], [8.403, 2.594, 16.189], [4.879, 9.97, 23.804], [3.172, 2.669, 19.656], [10.123, 7.571, 21.787], [3.12, 7.82, 19.692], [8.442, 1.188, 20.06], [1.329, 9.003, 19.955], [8.204, 10.471, 18.406], [4.875, 10.461, 18.432], [6.629, 10.298, 21.991], [8.382, 9.976, 23.802], [6.571, 2.662, 19.667], [3.129, 5.042, 21.992], [4.592, 9.991, 16.432], [6.591, 7.867, 19.673], [10.125, 10.297, 21.98], [4.861, 3.759, 19.818], [3.124, 2.321, 21.796], [5.114, 5.697, 16.225], [4.879, 0.913, 22.282], [10.129, 8.825, 23.37], [1.376, 0.91, 22.269], [10.118, 2.325, 21.79], [3.148, 4.016, 17.996], [1.352, 3.746, 19.774], [8.393, 6.439, 20.104], [8.377, 2.283, 23.754], [4.879, 6.16, 22.281], [6.654, 4.096, 18.131], [3.13, 8.823, 23.374], [6.639, 7.576, 21.795], [3.132, 7.57, 21.792], [3.131, 10.294, 21.984], [4.873, 4.722, 23.812], [4.83, 9.007, 19.868], [6.615, 9.28, 18.132], [1.378, 7.528, 23.74], [4.873, 1.238, 20.125], [1.554, 5.228, 18.288], [8.292, 5.201, 18.446], [8.388, 7.532, 23.752], [6.628, 5.049, 21.998], [8.815, 10.248, 16.179], [8.377, 0.917, 22.276], [1.378, 6.156, 22.273], [4.856, 5.255, 18.143], [4.872, 2.278, 23.758], [8.414, 3.738, 19.903], [4.884, 7.529, 23.75], [8.378, 4.726, 23.809], [10.128, 5.043, 21.988], [4.932, 6.477, 20.017], [6.634, 8.826, 23.38], [10.124, 3.572, 23.38], [1.38, 9.97, 23.795], [3.036, 9.461, 16.02], [3.079, 1.218, 18.243], [0.44, 2.66, 15.337], [6.786, 6.656, 15.855], [9.556, 8.563, 12.561], [10.117, 6.598, 18.124], [1.314, 7.286, 12.951], [7.286, 10.041, 14.386], [9.915, 2.629, 16.647], [2.856, 6.546, 13.933], [3.98, 8.584, 12.942], [1.584, 5.6, 11.553], [5.458, 0.086, 14.077], [10.074, 3.964, 17.919], [3.114, 6.524, 18.18], [2.974, 9.224, 18.102], [10.08, 9.282, 18.1], [8.001, 7.372, 12.002], [1.079, 3.163, 13.389], [0.997, 5.638, 16.287], [10.189, 1.386, 18.031], [3.092, 7.885, 15.598]]}, "structure_after_r2SCAN": {"cell_angstrom": [10.5, 10.5, 29.0], "elements": "Si O Si O O O O O O Si O O O O Si Si O Si O Si O O O O Si O Si Si O O Si O O Si Si Si O O O Si O Si O O O Si Si Si Si O O O O O O O O O O O Si Si O O Si O O Si O O O O O O O Hf Hf O O Hf O O O Hf O O Hf O Hf O O Hf O Hf O O Hf Hf O O Hf O O Hf O O O O Hf Hf Hf O O O O O Hf O Hf O O O O O O O O Hf Hf O O O Hf Hf Hf O O O O O O Hf Hf O V O O Sc O O O Sc V Sc O Sc O O O O O Sc Sc O O O", "tags": "0001010000110101000111100111100111110110010100100001100100011101111000111121211111212121212121111122121121212222111221222221121112212212122212221111111111111111111111", "positions_angstrom": [[9.522, 5.212, 6.41], [1.116, 10.161, 7.621], [8.882, 2.516, 6.403], [1.307, 1.71, 11.999], [2.77, 6.05, 5.578], [8.322, 2.906, 12.372], [8.828, 3.955, 5.626], [6.67, 3.954, 8.976], [2.35, 8.626, 5.696], [1.227, 9.735, 6.031], [2.221, 4.618, 13.472], [8.237, 5.554, 12.565], [7.623, 1.512, 6.136], [4.374, 8.113, 10.234], [9.323, 7.994, 6.35], [3.451, 4.466, 9.132], [2.025, 3.406, 5.315], [4.542, 7.228, 8.861], [2.175, 1.933, 7.366], [2.161, 0.526, 11.347], [8.532, 1.253, 10.364], [0.158, 1.319, 9.052], [0.008, 4.384, 12.192], [5.944, 7.46, 8.042], [6.15, 8.318, 6.662], [3.661, 0.603, 11.984], [9.698, 9.527, 16.105], [9.732, 7.938, 9.456], [2.577, 0.619, 9.774], [8.635, 5.38, 7.778], [1.447, 2.0, 5.909], [3.612, 6.352, 12.158], [6.214, 2.152, 10.917], [3.983, 10.294, 13.309], [8.916, 4.321, 11.817], [9.62, 6.576, 16.071], [1.71, 0.561, 5.188], [4.249, 3.106, 9.481], [6.787, 8.311, 14.752], [3.375, 7.465, 6.146], [9.518, 6.581, 5.568], [7.607, 1.648, 11.596], [7.717, 8.217, 6.242], [4.477, 5.706, 9.371], [3.365, 7.484, 7.771], [2.111, 4.739, 6.291], [0.527, 8.31, 11.988], [8.258, 4.146, 8.753], [6.875, 0.624, 7.302], [3.033, 4.495, 7.587], [9.944, 7.774, 7.856], [7.503, 0.415, 12.609], [2.59, 10.424, 14.25], [5.924, 9.937, 6.755], [8.842, 2.826, 8.001], [9.814, 9.514, 9.796], [4.935, 7.755, 5.691], [0.576, 4.932, 6.79], [10.242, 9.147, 5.662], [0.46, 7.383, 10.531], [9.289, 0.43, 9.233], [5.788, 2.66, 9.43], [5.98, 1.523, 8.295], [8.386, 7.303, 10.014], [4.561, 7.622, 11.792], [8.917, 4.348, 10.202], [9.695, 8.066, 15.462], [1.67, 0.915, 8.518], [10.326, 1.927, 6.031], [8.086, 10.448, 8.148], [2.169, 4.606, 10.07], [1.467, 9.594, 11.692], [6.062, 1.41, 17.85], [6.19, 6.755, 17.632], [0.829, 4.923, 23.45], [0.897, 10.653, 18.246], [7.834, 6.368, 21.92], [0.659, 10.25, 16.078], [7.872, 9.158, 19.558], [9.589, 8.021, 19.394], [8.165, 5.855, 15.934], [0.745, 1.42, 19.811], [6.077, 2.532, 21.444], [9.576, 2.822, 19.39], [0.822, 2.48, 23.388], [6.071, 7.359, 12.188], [2.578, 3.775, 23.027], [0.801, 6.615, 19.724], [6.079, 3.782, 23.031], [7.972, 2.728, 15.684], [4.332, 10.174, 23.447], [2.638, 2.836, 19.276], [9.576, 7.775, 21.43], [2.584, 7.991, 19.342], [7.904, 1.371, 19.734], [0.778, 9.18, 19.669], [7.708, 10.623, 18.095], [4.378, 10.6, 18.082], [6.082, 10.502, 21.634], [7.835, 10.18, 23.445], [6.021, 2.836, 19.29], [2.582, 5.246, 21.635], [4.112, 9.912, 16.208], [6.073, 8.002, 19.283], [9.578, 10.501, 21.623], [4.32, 3.949, 19.424], [2.577, 2.525, 21.439], [4.42, 5.909, 15.732], [4.332, 1.117, 21.925], [9.582, 9.029, 23.013], [0.83, 1.114, 21.912], [9.571, 2.529, 21.433], [2.61, 4.168, 17.614], [0.815, 3.914, 19.42], [7.822, 6.607, 19.728], [7.83, 2.487, 23.396], [4.332, 6.364, 21.924], [6.094, 4.23, 17.711], [2.583, 9.027, 23.017], [6.092, 7.78, 21.438], [2.586, 7.774, 21.434], [2.584, 10.498, 21.626], [4.326, 4.926, 23.455], [4.31, 9.161, 19.517], [6.133, 9.437, 17.825], [0.831, 7.732, 23.383], [4.339, 1.433, 19.787], [1.018, 5.377, 17.94], [7.724, 5.36, 18.052], [7.842, 7.736, 23.395], [6.081, 5.253, 21.641], [8.376, 10.436, 15.92], [7.83, 1.121, 21.918], [0.831, 6.36, 21.916], [4.31, 5.43, 17.727], [4.325, 2.482, 23.401], [7.846, 3.917, 19.53], [4.337, 7.733, 23.393], [7.831, 4.93, 23.452], [9.581, 5.247, 21.631], [4.399, 6.641, 19.659], [6.087, 9.03, 23.023], [9.577, 3.776, 23.023], [0.833, 10.174, 23.438], [2.506, 9.555, 15.738], [2.563, 1.364, 17.898], [0.118, 2.707, 15.16], [6.305, 6.642, 15.3], [9.546, 8.546, 12.531], [9.571, 6.731, 17.77], [1.298, 7.228, 12.94], [6.955, 10.221, 14.293], [9.426, 2.754, 16.305], [2.855, 6.35, 14.046], [4.067, 8.712, 12.952], [1.582, 5.619, 11.556], [5.177, 0.42, 14.142], [9.51, 4.094, 17.58], [2.578, 6.676, 17.844], [2.403, 9.377, 17.821], [9.595, 9.41, 17.777], [8.001, 7.387, 11.903], [1.018, 3.097, 13.284], [0.47, 5.73, 15.969], [9.632, 1.528, 17.721], [2.421, 7.984, 15.381]]}, "run_times": ["melt and quench of 2 cells with the learned potential PET-MAD, 64 runs (166 atoms): 2,687 to 6,491 s each on 4 vCPUs (AMD EPYC, Intel Xeon).", "r²SCAN relaxation, 128 runs (166 atoms): 112 to 1,077 s each on 16 vCPUs (AMD EPYC, Intel Xeon).", "HSE06 single point, 4 runs (166 atoms): 555 to 1,062 s each on 16 vCPUs (AMD EPYC, Intel Xeon)."]}